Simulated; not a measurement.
{"formula": "In2SeS2", "space_group": "I4_1md", "property": "vacancy", "of": {"defect": "In vacancy", "charge": 0}, "method": {"name": "r²SCAN+rVV10 supercell, relaxed in a fixed cell", "program": "dft", "known_error": "In 25 pure metals the vacancy's energy was 0.3 eV from the measured one on average and up to 1.1 eV off, and five vacancies other than O's in compounds with a gap were 0.2 to 1.1 eV too low; no alloy or metallic compound was checked, and of magnetic compounds only two oxides, whose O vacancies were 0.3 and 0.9 eV too high."}, "notes": ["It is in a supercell of 60 atoms that repeats every 12.9 Å.", "In the compound the chemical potential of In is at most its element's, and wherever it is lower, the vacancy costs less by as much.", "Only the neutral defect was calculated, though in a crystal with a gap a charged one may cost less.", "The remaining notes are on the crystal's structure and ground state.", "The gap in r²SCAN+rVV10 is typically 20 to 30% too narrow, by our tests."], "structure": {"cell": {"a": 7.324, "c": 11.245}, "sites": [["In", "8b", 0, 0.234, 0], ["Se", "4a", 0, 0, 0.6066], ["S", "8b", 0, 0.2499, 0.2194]], "relaxed_in": "r²SCAN+rVV10", "starting_structure": "a calculated one, made by putting other elements into a structure from the Materials Project or the Crystallography Open Database and relaxing it with the learned potential PET-OMat"}, "values": {"formation_energy_with_its_atom_put_in_its_element_eV": 3.8, "the_same_with_no_atom_moved_eV": 5.68, "element_as": "fcc In (space group Fm-3m)", "change_of_net_moment_muB": 1.0}, "ground_state": {"method": "r²SCAN+rVV10", "program": "dft", "energy_above_hull_meV_per_atom": 70, "magnetic_order": "none"}, "notes_on_the_results": {"notes": ["Relaxing moves the nearest atoms: 3 S by 0.21 to 0.65 Å inwards; 1 Se by 0.95 Å inwards. The distances that shorten by 0.4 Å or more, to under 3.6 Å, are 1 S–Se from 4.47 to 2.25 Å, 1 S–S from 3.66 to 3.14 Å and 2 S–Se from 4.29 to 3.56 Å.", "The crystal's gap in r²SCAN+rVV10 is 2.11 eV, and the vacancy leaves 1.0 empty states in it, about 1.1 eV above the valence band.", "A learned potential (PET-OMat) gave DFT its first guess. It also pushed the atoms around this vacancy to look for other minima, and the lowest that it reached in that way led DFT to a higher form. From the undistorted crystal, DFT reached the same energy. Seven further starting structures for DFT had a new bond between two of the vacancy's anions, or one anion moved into the empty site. Those gave no clearly lower form. Also relaxed: the same site from a starting structure with bonded anions, 0.64 eV higher (its largest move is In's 1.27 Å and its shortest new contact is S–S at 2.13 Å); the same site from a starting structure with an anion in the empty site, 0.88 eV higher (its largest move is S's 2.76 Å, its shortest new contact is S–S at 2.13 Å and its highest filled level lies about 0.5 eV above the valence band); the same site from a pushed guess, 0.98 eV higher (its largest move is S's 1.23 Å and its shortest new contact is S–Se at 2.27 Å)."]}, "run_times": {"this_property": ["The learned potential PET-OMat, relaxations of a supercell with a vacancy (59 atoms, 1 defect position): 41 s on 16 vCPUs (Intel Xeon).", "r²SCAN+rVV10 relaxation in a fixed cell, 21 runs (8 k-points): from 56 s (60 atoms, 6 steps) to 3.9 min (59 atoms, spin-polarised, 12 steps) on 16 vCPUs (AMD EPYC), summing to 46 min.", "r²SCAN+rVV10 single point, 22 runs (59 atoms, spin-polarised): from 51 s to 1.8 min (both of those: 8 k-points) on 16 vCPUs (AMD EPYC), summing to 25 min.", "r²SCAN+rVV10 single point, 2 runs (10 atoms): 17 s (48 k-points) and 18 s (72 k-points) on 4 vCPUs (AMD EPYC).", "Together these used 19 vCPU-hours.", "Its runs, timed or not, include those on the perfect crystal, but not any shared ones behind its element's energy."]}}